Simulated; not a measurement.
{"formula": "LaScZn3", "space_group": "Cmcm", "property": "electric field gradients and quadrupole couplings", "method": {"name": "r²SCAN", "program": "dft", "known_error": "In our tests on 74 crystals, none a known magnet or with a U, 83 quadrupole couplings lay typically 10% from the measured ones, but small ones can be far off, and in four salts with nearly degenerate d orbitals Fe's Mössbauer splittings were mostly 1.6 to 3 times too large."}, "notes": ["The gradients are for atoms at rest. Vzz is the tensor's principal value of largest size. A coupling is the size of eQVzz/h, for the isotope's tabulated quadrupole moment Q (Stone, IAEA, INDC(NDS)-0833, 2021). A site's number counts its element's sites in the structure's order.", "The gradients are those of the magnetic state, whose order, uneven filling of the orbitals or slight distortion can give a site a gradient or an asymmetry that the structure's symmetry forbids. Where it makes a site's atoms differ, the largest is given. An NQR line leaves out the hyperfine field of that order, which would split it."], "caution": "Some of these results are doubtful; see the notes after them.", "structure": {"cell": {"a": 3.512, "b": 26.777, "c": 4.489}, "sites": [["La", "4c", 0, 0.0774, 0.25], ["Sc", "4c", 0, 0.788, 0.25], ["Zn", "4c", 0, 0.3716, 0.25], ["Zn", "4c", 0, 0.4759, 0.25], ["Zn", "4c", 0, 0.6818, 0.25]], "relaxed_in": "r²SCAN", "starting_structure": "a calculated one from the Alexandria database"}, "values": {"sites": {"La": {"Vzz_1e21_V_per_m2": 13.0, "asymmetry": 0.06, "isotope": "139La", "quadrupole_coupling_size_MHz": 64.6, "highest_NQR_line_MHz": 13.8}, "Sc": {"Vzz_1e21_V_per_m2": 1.21, "asymmetry": 0.42, "Vzz_axis": "along c", "isotope": "45Sc", "quadrupole_coupling_size_MHz": 6.45, "highest_NQR_line_MHz": 1.36}, "Zn1": {"Vzz_1e21_V_per_m2": 4.46, "asymmetry": 0.14, "isotope": "67Zn", "quadrupole_coupling_size_MHz": 13.2, "highest_NQR_line_MHz": 3.93}, "Zn2": {"Vzz_1e21_V_per_m2": 7.48, "asymmetry": 0.2, "isotope": "67Zn", "quadrupole_coupling_size_MHz": 22.1, "highest_NQR_line_MHz": 6.57}, "Zn3": {"Vzz_1e21_V_per_m2": 6.06, "asymmetry": 0.55, "isotope": "67Zn", "quadrupole_coupling_size_MHz": 17.9, "highest_NQR_line_MHz": 5.09}}}, "ground_state": {"method": "r²SCAN", "program": "dft", "energy_above_hull_meV_per_atom": 63, "magnetic_order": "ferromagnetic", "kind_of_order_is_decided_in_this_method": false}, "notes_on_the_results": {"notes": ["At La, Zn1, Zn2 and Zn3, a coarser mesh of k-points may change the gradient by up to a quarter, or by 0.04 × 10²¹ V/m² where it is small.", "The remaining notes are on the crystal's structure and ground state.", "The magnetic order is undecided, since a rougher run with opposed spins, which are slight within the atomic spheres, ended near or below parallel spins and wasn't followed up. DFT often gives a metal weak moments that the real one lacks, so this one's may not be real."]}, "run_times": {"this_property": ["r²SCAN single point with electric field gradients, 2 runs (10 atoms, spin-polarised): 60 s (960 k-points) and 2.0 min (2,250 k-points) on 16 vCPUs (AMD EPYC)."]}}